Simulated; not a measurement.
{"formula": "CoPd2Te4", "space_group": "C2/m", "property": "altermagnetism and spin splitting", "method": {"name": "r²SCAN", "program": "dft", "known_error": "Its classing of a given order agreed with a second analysis for all 137 antiferromagnets in our tests, so it is as sure as the calculated order and structure."}, "notes": ["The values leave out spin–orbit coupling.", "The remaining notes are on the crystal's structure and ground state.", "r²SCAN can give a metal moments that are too large, or that the real one lacks, and can choose the wrong order."], "values": {"is_altermagnet": false, "largest_spin_moment_within_a_sphere_μB": 1.58}, "structure": {"cell": {"a": 12.913, "b": 4.116, "c": 6.971, "beta": 121.99}, "sites": [["Co", "2a", 0, 0, 0], ["Pd", "4i", 0.2584, 0, 0.2741], ["Te", "4i", 0.1124, 0, 0.4463], ["Te", "4i", 0.3756, 0, 0.0346]], "relaxed_in": "r²SCAN", "starting_structure": "a calculated one from the Alexandria database"}, "ground_state": {"method": "r²SCAN", "program": "dft", "energy_above_hull_meV_per_atom": 59, "magnetic_order": "antiferromagnetic"}, "notes_on_the_results": {"notes": ["In the calculated order, spins are parallel out to 6.78 Å, and opposed in all of the Co–Co pairs at 6.84 Å and in all at 6.97 Å. The real crystal's pattern can be another.", "It isn't an altermagnet, since a translation takes one spin's atoms to the other's, which makes the two spins' bands the same at every k-point. None of the orders that were searched is one."]}}